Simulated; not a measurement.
{"formula": "Y4CuSe3", "space_group": "I4/mmm", "property": "orbital make-up of the electronic states", "method": {"name": "r²SCAN, with Löwdin's projections of the states", "program": "our DFT code", "known_error": "In our tests on 61 crystals, our DFT code and VASP agreed within 0.05 eV on a centre and 1 point on a share nine times in ten, but another choice of orbitals often changes a share by 10 to 60% of itself, and typically moves a centre by 0.1 eV, or by 0.3 for an early metal's d and 0.7 for a metal's p."}, "notes": ["Our DFT code projects the states on free atoms' orbitals, made orthogonal by Löwdin's method, and our own script averages over energy, so counts and shares are approximate.", "A shell's centre is the mean energy of the middle 80% of its filled states, over all its element's atoms, and its marks are the means around their 10% and 90% points. Its count includes its share of the bonds, so a formally empty shell has one too.", "Energies are from the Fermi level, and states are counted down to −12 eV, or −17 for Y 4d and Se 4p. A shell may have gaps between its marks, so its centre is a mean and needn't be a level. Weight in a distant band can pull a mark far out, and the centre too.", "Densities of states are of both spins, and are converged to about 5%, except beside narrow peaks and in dips. Those at the Fermi level are averaged over about 0.1 eV, so beside a steep edge they take in its tail.", "The rest of the states lies in shells that aren't named, such as most elements' outer s, or in no orbital, as between the atoms. Most metals' empty p shells aren't projected on, so their neighbours' counts and shares take in part of that weight.", "The d shell of Y is wide enough to take in part of the neighbours' states, so its weight in the filled states and at the Fermi level can be too high.", "These states are calculated without spin–orbit coupling, which would split Se 4p."], "caution": "The crystal's structure or ground state is in some doubt; see the notes after the results.", "structure": {"cell": {"a": 5.766, "c": 11.482}, "sites": [["Y", "4c", 0, 0.5, 0], ["Y", "4e", 0, 0, 0.2444], ["Cu", "2a", 0, 0, 0], ["Se", "2b", 0, 0, 0.5], ["Se", "4d", 0, 0.5, 0.25]], "relaxed_in": "r²SCAN", "starting_structure": "a calculated one, made by putting other elements into a structure from the Materials Project or the Crystallography Open Database and relaxing it with the learned potential PET-OMat"}, "values": {"filled_shells": {"Y 4d": {"electrons_per_atom": 2.2, "centre_eV": -2.66, "lower_mark_eV": null, "upper_mark_eV": -0.2}, "Cu 3d": {"electrons_per_atom": 9.7, "centre_eV": -2.95, "lower_mark_eV": -3.2, "upper_mark_eV": -2.8}, "Se 4p": {"electrons_per_atom": 4.6, "centre_eV": -4.69, "lower_mark_eV": -5.8, "upper_mark_eV": -3.7}}, "states_at_the_fermi_level_per_eV_per_atom": 0.7, "mean_states_per_eV_per_atom_in_ranges_from_the_fermi_level": {"−1.5 to 0 eV": 0.42, "−0.3 to 0 eV": 0.93, "0 to 0.3 eV": 0.45, "0 to 1.5 eV": 0.43}, "shares_at_the_fermi_level_percent": {"Y 4d": 74, "Se 4p": 6, "Cu 3d": 2, "the rest": 19}, "states_at_the_fermi_level_per_eV_per_atom_of_its_element": {"Y 4d": 1.03, "Cu 3d": 0.094, "Se 4p": 0.1}}, "ground_state": {"method": "r²SCAN", "program": "our DFT code", "energy_above_hull_meV_per_atom": 50, "magnetic_order": "none"}, "notes_on_the_results": {"notes": ["Part of Y 4d lies far down, among the s bands, which pull its lower mark down to −8.5 eV, so that isn't given as a value.", "Within 1.5 eV of the Fermi level the density of states, per eV and atom and averaged over about 0.1 eV, is highest (1.08) at −0.55 eV. It stays above half of that from −0.68 to +0.08 eV. Unaveraged, it is under 0.002, as in a gap or a very light band, from about −2.62 to −0.97 eV.", "The remaining notes are on the crystal's structure and ground state.", "Another structure of this formula, one from Alexandria in space group Cmmm, lies 20 meV per atom below the crystal."]}, "run_times": {"this_property": ["Our DFT code, r²SCAN single point with density of states (8 atoms, 7×7×7 k-mesh, 13×13×13 k-mesh for the density of states): 10 s on 16 vCPUs (AMD EPYC)."]}}